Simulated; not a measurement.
{"series": "Capture at the (+1/0) level of Sn_Si in silicon, alone and with a neighbouring defect", "what_changes": "the neighbour", "about": "These values are gathered from the members' own records, and the series may have further members that aren't given here. A pair of members is compared in the methods that have both. The methods disagree on it if two put it in opposite orders, each by more than any stated margin, and it's otherwise too close to tell if one is within that margin. Signs are counted likewise. A percentage is null where the mean size is within the margin. Agreement between methods doesn't show that they're right.", "quantities": [{"quantity": "the level above the valence band, in eV", "methods_and_checks": ["DFT, in supercells of 120 to 224 sites, with the screened hybrid HSE06, r²SCAN with 1/ε∞ of exact exchange (DD-r²SCAN), the middle-range hybrid HISS and plain r²SCAN. Each has its own band edges and its own curves, along the line between the two charges' minima. A small v is a vacancy. HSE06's levels passed their lab check, missing 55 measured ones, mostly in Si, Ge and GaN, by 0.13 eV on average (10% of the gap), while HISS's and r²SCAN's failed it. HSE06's differences within a host missed by 0.14 eV, nearly their own mean size, its only three in oxides were about 0.4 eV too shallow, and no gate oxide or silicon nitride was checked."], "members": [{"member": "Sn_Si–v_Si", "note": "Its own record has further notes. In Sn_Si–v_Si(+1), Sn has left its site. In Sn_Si–v_Si(0), Sn has left its site.", "DD-r²SCAN": 0.19}, {"member": "Sn_Si–C_i", "HSE06": 0.32, "HISS": 0.5}, {"member": "N_Si–Sn_Si", "note": "Its own record has further notes.", "HSE06": 0.7, "DD-r²SCAN": 0.63, "HISS": 0.86, "r²SCAN": 0.43}, {"member": "Sn_Si–N_i", "DD-r²SCAN": 0.56, "HISS": 0.79, "r²SCAN": 0.36}, {"member": "Sn_Si–F_i", "note": "0 is never the stable charge. Its own record has further notes. In Sn_Si–F_i(0), Sn has left its site.", "HSE06": 0.98, "DD-r²SCAN": 0.96, "HISS": 1.25}, {"member": "S_Si–Sn_Si", "HSE06": 0.96, "DD-r²SCAN": 0.92, "HISS": 1.24, "r²SCAN": 0.63}, {"member": "Sn_Si–Cl_i", "note": "Its own record has further notes.", "HSE06": 1.09}, {"member": "Sn_Si–Fe_i", "note": "Its own record has further notes.", "HSE06": 0.88, "HISS": 1.29}, {"member": "Sn_Si–Ni_i", "note": "Its own record has further notes. It's outside the gap in r²SCAN.", "DD-r²SCAN": 0.1, "HISS": 0.4, "r²SCAN": -0.06}, {"member": "Sn_Si–Cu_i", "note": "Its own record has further notes.", "HSE06": 1.07, "DD-r²SCAN": 0.99, "HISS": 1.35}, {"member": "Ga_Si–Sn_Si", "note": "Its own record has further notes. It's outside the gap in HSE06 and HISS.", "HISS": -0.07}, {"member": "Se_Si–Sn_Si", "HSE06": 0.95, "HISS": 1.23}, {"member": "Sn_Si–Te_Si", "note": "Its own record has further notes.", "HSE06": 1.03, "DD-r²SCAN": 0.99, "HISS": 1.32, "r²SCAN": 0.69}, {"member": "Pt_Si–Sn_Si", "note": "Its own record has further notes.", "HSE06": 0.34, "HISS": 0.46}, {"member": "Au_Si–Sn_Si", "note": "Its own record has further notes.", "HSE06": 0.32, "HISS": 0.46}]}, {"quantity": "the mean of the two charges' relaxation energies, in eV", "methods_and_checks": ["DFT, in supercells of 120 to 224 sites, with the screened hybrid HSE06, r²SCAN with 1/ε∞ of exact exchange (DD-r²SCAN), the middle-range hybrid HISS and plain r²SCAN. Each has its own band edges and its own curves, along the line between the two charges' minima. A small v is a vacancy. These missed their lab check: 20 in HSE06, mostly in GaN, were too large by 0.17 eV on average (53% of their mean), as an offset and not a factor, though changes within a host were good to 28%."], "members": [{"member": "Sn_Si–v_Si", "note": "Its own record has further notes. In Sn_Si–v_Si(+1), Sn has left its site. In Sn_Si–v_Si(0), Sn has left its site.", "HSE06": 0.03, "DD-r²SCAN": 0.03, "r²SCAN": 0.02}, {"member": "Sn_Si–C_i", "DD-r²SCAN": 0.1, "r²SCAN": 0.08}, {"member": "N_Si–Sn_Si", "note": "Its own record has further notes.", "HSE06": 0.22, "DD-r²SCAN": 0.24, "HISS": 0.32, "r²SCAN": 0.18}, {"member": "Sn_Si–N_i", "r²SCAN": 0.09}, {"member": "Sn_Si–F_i", "note": "0 is never the stable charge. Its own record has further notes. In Sn_Si–F_i(0), Sn has left its site. HSE06's, DD-r²SCAN's and HISS's rest on an extended curve."}, {"member": "S_Si–Sn_Si", "HSE06": 0.02, "DD-r²SCAN": 0.02, "HISS": 0.02, "r²SCAN": 0.01}, {"member": "Sn_Si–Cl_i", "note": "Its own record has further notes. HSE06's and DD-r²SCAN's rest on an extended curve.", "HSE06": 0.06, "DD-r²SCAN": 0.09}, {"member": "Sn_Si–Fe_i", "note": "Its own record has further notes.", "HSE06": 0.1, "r²SCAN": 0.09}, {"member": "Sn_Si–Ni_i", "note": "Its own record has further notes.", "HSE06": 0.09, "DD-r²SCAN": 0.08, "r²SCAN": 0.04}, {"member": "Sn_Si–Cu_i", "note": "Its own record has further notes.", "HSE06": 0.01, "DD-r²SCAN": 0.01, "HISS": 0.01, "r²SCAN": 0.01}, {"member": "Ga_Si–Sn_Si", "note": "Its own record has further notes.", "HSE06": 0.06}, {"member": "Se_Si–Sn_Si", "HSE06": 0.02, "DD-r²SCAN": 0.02, "HISS": 0.02, "r²SCAN": 0.01}, {"member": "Sn_Si–Te_Si", "note": "Its own record has further notes.", "HSE06": 0.01, "DD-r²SCAN": 0.01, "HISS": 0.01, "r²SCAN": 0.01}, {"member": "Pt_Si–Sn_Si", "note": "Its own record has further notes."}, {"member": "Au_Si–Sn_Si", "note": "Its own record has further notes.", "r²SCAN": 0.1}]}, {"quantity": "the classical barrier to capturing an electron, in eV, where the level is in the gap and the curves give one under 2.5", "methods_and_checks": ["DFT, in supercells of 120 to 224 sites, with the screened hybrid HSE06, r²SCAN with 1/ε∞ of exact exchange (DD-r²SCAN), the middle-range hybrid HISS and plain r²SCAN. Each has its own band edges and its own curves, along the line between the two charges' minima. A small v is a vacancy. These missed their lab check: half of 16 in HSE06 were 0.12 to 2.3 eV where the measured activation energy is under 0.09, so a high one doesn't show that the real capture is slow."], "members": [{"member": "Sn_Si–v_Si", "note": "Its own record has further notes. In Sn_Si–v_Si(+1), Sn has left its site. In Sn_Si–v_Si(0), Sn has left its site. HSE06's is over 2.5."}, {"member": "Sn_Si–C_i", "note": "HSE06's, DD-r²SCAN's and r²SCAN's rest on an extended curve."}, {"member": "N_Si–Sn_Si", "note": "Its own record has further notes. HSE06's is not found, as the level stops moving."}, {"member": "Sn_Si–N_i", "note": "HSE06's, DD-r²SCAN's, HISS's and r²SCAN's rest on an extended curve."}, {"member": "Sn_Si–F_i", "note": "0 is never the stable charge. Its own record has further notes. In Sn_Si–F_i(0), Sn has left its site. HSE06's, DD-r²SCAN's and HISS's rest on an extended curve.", "HSE06": 0.02, "HISS": 0.02}, {"member": "S_Si–Sn_Si", "note": "HSE06's, DD-r²SCAN's and HISS's rest on an extended curve."}, {"member": "Sn_Si–Cl_i", "note": "Its own record has further notes. HSE06's and DD-r²SCAN's rest on an extended curve.", "HSE06": 0.01, "DD-r²SCAN": 0.05}, {"member": "Sn_Si–Fe_i", "note": "Its own record has further notes. HSE06's, DD-r²SCAN's and r²SCAN's rest on an extended curve.", "HSE06": 0.06, "HISS": 0.0}, {"member": "Sn_Si–Ni_i", "note": "Its own record has further notes. HSE06's is over 2.5."}, {"member": "Sn_Si–Cu_i", "note": "Its own record has further notes. HSE06's, DD-r²SCAN's, HISS's and r²SCAN's rest on an extended curve."}, {"member": "Ga_Si–Sn_Si", "note": "Its own record has further notes."}, {"member": "Se_Si–Sn_Si", "note": "HSE06's, DD-r²SCAN's, HISS's and r²SCAN's rest on an extended curve."}, {"member": "Sn_Si–Te_Si", "note": "Its own record has further notes."}, {"member": "Pt_Si–Sn_Si", "note": "Its own record has further notes. HSE06's is not found, as too few points count."}, {"member": "Au_Si–Sn_Si", "note": "Its own record has further notes. HSE06's and HISS's rest on an extended curve."}]}, {"quantity": "the classical barrier to capturing a hole, in eV, where the level is in the gap and the curves give one under 2.5", "methods_and_checks": ["DFT, in supercells of 120 to 224 sites, with the screened hybrid HSE06, r²SCAN with 1/ε∞ of exact exchange (DD-r²SCAN), the middle-range hybrid HISS and plain r²SCAN. Each has its own band edges and its own curves, along the line between the two charges' minima. A small v is a vacancy. These missed their lab check: half of 16 in HSE06 were 0.12 to 2.3 eV where the measured activation energy is under 0.09, so a high one doesn't show that the real capture is slow."], "members": [{"member": "Sn_Si–v_Si", "note": "Its own record has further notes. In Sn_Si–v_Si(+1), Sn has left its site. In Sn_Si–v_Si(0), Sn has left its site. HSE06's rests on an extended curve."}, {"member": "Sn_Si–C_i", "note": "DD-r²SCAN's and r²SCAN's rest on an extended curve.", "r²SCAN": 0.01}, {"member": "N_Si–Sn_Si", "note": "Its own record has further notes. r²SCAN's rests on an extended curve.", "DD-r²SCAN": 0.09, "r²SCAN": 0.02}, {"member": "Sn_Si–N_i"}, {"member": "Sn_Si–F_i", "note": "0 is never the stable charge. Its own record has further notes. In Sn_Si–F_i(0), Sn has left its site. HSE06's is over 2.5."}, {"member": "S_Si–Sn_Si", "note": "HSE06's is over 2.5."}, {"member": "Sn_Si–Cl_i", "note": "Its own record has further notes. HSE06's is 1.0 to 2.0, by where the extension begins."}, {"member": "Sn_Si–Fe_i", "note": "Its own record has further notes. HSE06's, DD-r²SCAN's and r²SCAN's rest on an extended curve."}, {"member": "Sn_Si–Ni_i", "note": "Its own record has further notes. HSE06's and DD-r²SCAN's rest on an extended curve.", "HSE06": 0.01, "DD-r²SCAN": 0.0}, {"member": "Sn_Si–Cu_i", "note": "Its own record has further notes. HSE06's is over 2.5."}, {"member": "Ga_Si–Sn_Si", "note": "Its own record has further notes."}, {"member": "Se_Si–Sn_Si", "note": "HSE06's is over 2.5."}, {"member": "Sn_Si–Te_Si", "note": "Its own record has further notes. HSE06's is over 2.5."}, {"member": "Pt_Si–Sn_Si", "note": "Its own record has further notes. HSE06's, DD-r²SCAN's, HISS's and r²SCAN's rest on an extended curve.", "HSE06": 0.08, "r²SCAN": 0.03}, {"member": "Au_Si–Sn_Si", "note": "Its own record has further notes. HSE06's, DD-r²SCAN's, HISS's and r²SCAN's rest on an extended curve.", "HSE06": 0.06, "DD-r²SCAN": 0.07, "r²SCAN": 0.01}]}]}